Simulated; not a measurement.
{"formula": "AlSiAs3", "space_group": "Pnma", "property": "spin–orbit splittings at the band edges", "method": {"name": "r²SCAN with spin–orbit coupling", "program": "dft", "known_error": "In our tests on 11 semiconductors with no atom heavier than tellurium, r²SCAN's split-off energies were typically 5% under the measured ones (in Carrier and Wei, arXiv:cond-mat/0403409), while its gaps are usually too narrow, and its spin splittings have had only one test against measurement (Sakano et al., arXiv:1205.3005)."}, "notes": ["The bands, and so the gap, were made self-consistent with spin–orbit coupling, with no atom moved.", "The crystal has an inversion, which with time reversal keeps every level twofold, so no band's spins are split.", "Coordinates of k are in the reciprocal axes of the conventional cell."], "caution": "The crystal's structure or ground state is in some doubt; see the notes after the results.", "structure": {"cell": {"a": 6.134, "b": 10.359, "c": 6.414}, "sites": [["Al", "4a", 0, 0, 0], ["Si", "4c", 0.0029, 0.25, 0.4375], ["As", "4c", 0.1124, 0.25, 0.0854], ["As", "8d", 0.1178, 0.0614, 0.6128]], "relaxed_in": "r²SCAN", "starting_structure": "a calculated one from the Alexandria database"}, "values": {"r²SCAN_gap_without_the_coupling_eV": 0.2, "r²SCAN_gap_with_the_coupling_eV": 0.2, "valence_top_at": "near k = (0, 0.42, 0)", "conduction_bottom_at": "zone-boundary point k = (0.5, 0, 0.5)", "valence_spin_splitting_meV": 0, "valence_spin_splitting_coefficient_α_eV_Å": 0, "conduction_spin_splitting_meV": 0, "conduction_spin_splitting_coefficient_α_eV_Å": 0}, "ground_state": {"method": "r²SCAN", "program": "dft", "energy_above_hull_meV_per_atom": 74, "magnetic_order": "none"}, "notes_on_the_results": {"notes": ["Without the coupling, neither edge is a threefold level that lies clear of the other bands, so no split-off energy is given.", "The remaining notes are on the crystal's structure and ground state.", "In r²SCAN, a gap as narrow as this crystal's is often half the real one, or less."]}, "run_times": {"this_property": ["r²SCAN+SOC single point with band energies (20 atoms, 36 k-points, with a search for the band edges over many further k-points): 26 s on 16 vCPUs (Intel Xeon)."]}}